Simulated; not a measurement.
{"formula": "Li4CoH6", "space_group": "P4/mnc", "property": "relaxed structure and formation energy", "method": {"name": "r²SCAN", "program": "dft", "known_error": "On magnetic metals in our tests, it missed measured formation enthalpies by 0.08 eV per atom and volumes by 2% on average. Its competing phases and elements may have used any of our builds. Put on one zero, their energies agreed within 0.13 meV per atom in nine of ten, but about one magnetic run in fifty ended in another state."}, "notes": ["A learned potential took the relaxation's first steps, and DFT finished it. No distortion of lower symmetry was looked for, except any that an order of spins or orbitals brings, so the crystal may be unstable against one.", "The hull is built from a list of measured and predicted phases of these elements, in the same method. Most of those were relaxed by a learned potential and then loosely by DFT, which in a few left the potential's cell as it was.", "In our tests the cohesive energies of 22 transition metals missed by 0.4 eV per atom on average, and a compound carries its elements' errors in proportion.", "The states at the Fermi level are averaged over about 0.1 eV.", "The formation energy leaves out zero-point energy, which matters with so much hydrogen.", "A label such as H1 counts that element's sites, in the structure's order.", "The formation energy is relative to bcc Li, ferromagnetic fcc Co (lower in r²SCAN than its usual form) and H₂ molecules.", "Our list of phases has no other structure of this formula, so none was compared.", "r²SCAN can give a metal moments that are too large, or that the real one lacks, and can choose the wrong order.", "r²SCAN puts the magnetic metals Cr, Fe and Co too low in energy beside many of their compounds, so this crystal's energy above the hull may be too high."], "caution": "Some of these results are doubtful; see the notes after them.", "values": {"formation_energy_eV_per_atom": -0.37, "energy_above_hull_meV_per_atom": 36, "cohesive_energy_eV_per_atom": 2.65, "band_gap_eV": 0.0, "states_at_fermi_level_per_eV_per_atom": 0.07, "unenhanced_sommerfeld_coefficient_mJ_per_K2_per_mol_of_atoms": 0.16, "density_g_per_cm3": 1.69, "volume_Å3_per_atom": 8.29, "magnetic_order": "antiferromagnetic", "kind_of_order_is_decided_in_this_method": false, "net_moment_μB_per_formula_unit": 0.0, "dimensions_of_bonding": 3, "is_polar": false, "nearest_neighbours_Å": {"Co–H": 1.59, "Li–H": 2.03}, "neighbours": {"Li": "6 H (2 at 2.03 and 4 at 2.04 Å)", "Co": "6 H (2 at 1.59 and 4 at 1.61 Å) [CoH₆ octahedron]", "H1": "1 Co at 1.59 Å and 4 Li at 2.04 Å", "H2": "1 Co at 1.61 Å and 4 Li (2 at 2.03 and 2 at 2.04 Å)"}, "shortest_distances_of_other_pairs_Å": {"Li–Co": 2.49, "Li–Li": 2.87}, "lowest_mixture_of_other_formulas": [{"formula": "Li3CoH6", "space_group": "P-31c", "share_of_atoms": 0.606, "formation_energy_eV_per_atom": -0.389, "structure_is_from": "our own calculations"}, {"formula": "LiH", "space_group": "Fm-3m", "share_of_atoms": 0.364, "formation_energy_eV_per_atom": -0.468, "structure_is_from": "the Materials Project"}, {"formula": "Co", "share_of_atoms": 0.03}], "energy_above_that_mixture_meV_per_atom": 36}, "structure": {"cell": {"a": 5.639, "c": 5.733}, "sites": [["Li", "8g", 0.2, 0.7, 0.25], ["Co", "2a", 0, 0, 0], ["H", "4e", 0, 0, 0.2771], ["H", "8h", 0.0566, 0.2791, 0]], "relaxed_in": "r²SCAN", "before_relaxation": {"source": "a calculated one from the Alexandria database", "space_group": "P4/mnc", "cell": {"a": 5.605, "c": 5.714}, "sites": [["Li", "8g", 0.1952, 0.6952, 0.25], ["Co", "2a", 0, 0, 0], ["H", "4e", 0, 0, 0.2784], ["H", "8h", 0.0609, 0.2798, 0]]}}, "notes_on_the_results": {"notes": ["Through its 6 H, Li shares faces with 2 Co, edges with 6 Li, and corners with 6 Li (Li–H–Li 171°). Through its 6 H, Co shares faces with 8 Li.", "The relaxed crystal is itself among the listed phases, one from Alexandria.", "The magnetic order is undecided, since the lowest states are too close to rank with confidence.", "Its Fermi level lies about 1.0 eV above a gap of about 1.6 eV, with 2 electrons between them for every 22 atoms."]}, "run_times": {"relaxation_and_ground_state": ["The learned potential PET-OMat, first guess at the structure, which DFT may not use (22 atoms): 9 s on 4 vCPUs (AMD EPYC).", "r²SCAN single point, 3 runs (22 atoms): from 6 s (192 k-points, light settings) to 9 s (192 k-points, spin-polarised, light settings) on 4 vCPUs (AMD EPYC), summing to 23 s.", "r²SCAN single point, 11 runs (spin-polarised): from 5 s (22 atoms, 192 k-points, light settings) to 12 s (44 atoms, 128 k-points, light settings) on 16 vCPUs, summing to 93 s.", "r²SCAN relaxation, 2 runs (22 atoms, spin-polarised): 14 s (250 k-points, 7 steps) and 14 s (200 k-points, 6 steps) on 16 vCPUs (AMD EPYC).", "r²SCAN single point with band energies (22 atoms, 490 k-points, bands at 188 k-points, spin-polarised): 13 s on 16 vCPUs (AMD EPYC).", "Together these used 38 vCPU-minutes."]}}